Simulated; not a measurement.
{"formula": "FeBr3", "space_group": "R-3", "property": "orbital make-up of the electronic states", "method": {"name": "r²SCAN+U+rVV10 (U = 2.5 eV on Fe), with Löwdin's projections of the states", "program": "our DFT code", "known_error": "In our tests on eleven compounds of Cr to Ni, VASP's U, which acts on other orbitals than our DFT code's, gave the d states 1 to 9 points more of the valence edge, in one made the lowest empty state another band's, and moved the d states' centre up by up to 0.4 eV and the anion's p down by up to 0.6 in the five where those were compared, while another choice of orbitals often changes a share by 10 to 60% of itself."}, "notes": ["Our DFT code projects the states on free atoms' orbitals, made orthogonal by Löwdin's method, and our own script averages over energy, so counts and shares are approximate.", "A shell's centre is the mean energy of the middle 80% of its filled states, over all its element's atoms, and its marks are the means around their 10% and 90% points. Its count includes its share of the bonds, so a formally empty shell has one too.", "Energies are from the valence-band top, and states are counted down to −12 eV, or −17 for Br 4p. A shell may have gaps between its marks, so its centre is a mean and needn't be a level. Weight in a distant band can pull a mark far out, and the centre too.", "The U lowers the filled states of the shell that it acts on and raises the empty ones, so these figures depend on its size.", "The shares of the highest filled and the lowest empty state are means over any states that are degenerate with them. Those within 0.3 eV can differ, since a flatter band nearby can outweigh that state.", "The rest of the states lies in shells that aren't named, such as most elements' outer s, or in no orbital, as between the atoms. Most metals' empty p shells aren't projected on, so their neighbours' counts and shares take in part of that weight.", "These states are calculated without spin–orbit coupling, which would split Br 4p.", "The remaining notes are on the crystal's structure and ground state.", "In our tests on five chlorides and bromides, the gap in r²SCAN with a U was up to 1.5 eV too narrow.", "r²SCAN+U+rVV10 can choose the wrong magnetic order, or give one to a crystal that really has none."], "values": {"filled_shells": {"Fe 3d": {"electrons_per_atom": 5.9, "centre_eV": -5.83, "lower_mark_eV": -6.5, "upper_mark_eV": -1.9}, "Br 4p": {"electrons_per_atom": 5.4, "centre_eV": -1.76, "lower_mark_eV": -3.7, "upper_mark_eV": -0.3}}, "shares_within_0.3_eV_of_the_valence_band_top_percent": {"Br 4p": 95, "Fe 3d": 5, "the rest": 1}, "shares_within_0.3_eV_of_the_conduction_band_bottom_percent": {"Fe 3d": 76, "Br 4p": 22, "the rest": 2}, "shares_of_the_highest_filled_state_percent": {"Br 4p": 94, "Fe 3d": 5, "the rest": 1}, "shares_of_the_lowest_empty_state_percent": {"Fe 3d": 79, "Br 4p": 19, "the rest": 3}}, "structure": {"cell": {"a": 6.43, "c": 18.416}, "sites": [["Fe", "6c", 0, 0, 0.1664], ["Br", "18f", 0.0009, 0.3529, 0.4202]], "relaxed_in": "r²SCAN+U+rVV10 (U = 2.5 eV on Fe)", "starting_structure": "a calculated one from the Materials Project"}, "ground_state": {"method": "r²SCAN+U+rVV10", "program": "our DFT code", "energy_above_hull_meV_per_atom": 0, "magnetic_order": "antiferromagnetic"}, "run_times": {"this_property": ["Our DFT code, r²SCAN+U+rVV10 single point with density of states (16 atoms, 5×5×5 k-mesh, 10×10×10 k-mesh for the density of states, spin-polarised): 62 s on 16 vCPUs (AMD EPYC)."]}}